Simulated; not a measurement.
{"formula": "Rb3UCl7", "space_group": "Cm", "property": "magnetic ground state among collinear orders", "method": {"name": "r²SCAN+U (U = 1 eV on uranium)", "program": "dft", "known_error": "On oxides and halides of Ce and uranium we have tested it on only two measured magnets, which are too few to give its error."}, "notes": ["The moments are spins alone, and a site's is that within a sphere whose radius is about 0.4 of its atom's shortest bond.", "The values with spin–orbit coupling rest on a further run, with no atom moved and the spins started along c. All the others leave it out. A small change in an actinide's spin doesn't show that the coupling matters little.", "The moments on uranium are the spins alone, without the orbital moment, which opposes the spin and is usually as large or larger. The real moments on uranium, and their order, may be quite different, or they may vanish.", "In our tests on UO₂, CeO₂ and CeF₃, the gap in r²SCAN+U was about 1 to 3 eV too narrow (against the measured gaps in Chen and Kaltsoyannis, J. Phys. Chem. C 126, 11426, 2022; Lukens et al., Chemical Science, 2023; and Itoh et al., Journal of Luminescence, 2009).", "With spin–orbit coupling a gap in r²SCAN+U is usually too narrow, so it needn't be nearer the real one than the gap without."], "caution": "Some of these results are doubtful; see the notes after them.", "values": {"magnetic_order": "ferromagnetic", "kind_of_order_is_decided_in_this_method": false, "net_moment_μB_per_formula_unit": 2.0, "magnetisation_T": 0.061, "site_moments_μB": {"U": 1.88}, "with_spin_orbit": {"sizes_of_spin_moments_μB": {"U": 1.77}, "net_spin_moment_μB_per_formula_unit": 1.89}, "without_it_on_the_same_k_points": {"sizes_of_spin_moments_μB": {"U": 1.88}, "net_spin_moment_μB_per_formula_unit": 2.0}}, "structure": {"cell": {"a": 11.059, "b": 10.233, "c": 8.399, "beta": 126.76}, "sites": [["Rb", "2a", 0, 0, 0], ["Rb", "4b", -0.0111, 0.2726, 0.4108], ["U", "2a", 0.4456, 0, 0.8599], ["Cl", "2a", 0.1524, 0, 0.4851], ["Cl", "2a", 0.2972, 0, 0.0182], ["Cl", "2a", 0.6275, 0, 0.7518], ["Cl", "4b", 0.135, 0.3343, 0.1662], ["Cl", "4b", 0.3773, 0.246, 0.7041]], "relaxed_in": "r²SCAN+U (U = 1 eV on uranium)", "starting_structure": "a calculated one from the Alexandria database"}, "ground_state": {"method": "r²SCAN+U", "program": "dft", "energy_above_hull_meV_per_atom": 30}, "notes_on_the_results": {"notes": ["The magnetic order is undecided, since the lowest states are too close to rank with confidence. One of them has opposed spins and no net moment, and the values are for another. The spins lie 7.5 Å or more apart and hardly couple, so they would be paramagnetic at all but the lowest temperatures.", "This is the lowest state found from seven collinear starts. With the full k-points, and relaxed only where that promised a gain, the best other state, in which the share of U–U pairs that are opposed is half at 7.53 Å and none at 8.40 Å, lies within 0.1 meV per U of it.", "The electrons with a U may settle in several states, and this is the lowest that a search found in this cell."]}}